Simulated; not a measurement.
{"formula": "CeCoH6", "space_group": "R-3m", "property": "band gap", "method": {"name": "HSE06, without phonons or spin–orbit coupling", "program": "dft", "known_error": "We have no test on such magnets, and in our tests on 44 magnetic insulators of 3d metals HSE06 missed the measured gap by 0.7 eV on average."}, "notes": ["The least direct gap is taken within one spin.", "If this gap lies between the filled and the empty d levels of Co, HSE06 may overstate it, since in pyrite it sets such levels over 1 eV farther apart than GW does (Zhang and Jiang, 2021, Front. Chem. 9, 747972).", "Coordinates of k are in the reciprocal axes of the conventional cell.", "The remaining notes are on the crystal's structure and ground state.", "r²SCAN leaves the 4f electron of trivalent Ce at the Fermi level, which can make an insulator a metal. A partly filled 4f shell has several states in r²SCAN, and a calculation can end in one that is up to 0.1 eV per atom above the lowest.", "r²SCAN can choose the wrong magnetic order, or give one to a crystal that really has none."], "caution": "The crystal's structure or ground state is in some doubt; see the notes after the results.", "values": {"band_gap_eV": 2.35, "gap_type": "indirect", "valence_top_at": "Γ", "conduction_bottom_at": "zone-boundary point k = (0, 0.5, 1)", "least_direct_gap_eV": 2.75, "least_direct_gap_at": "zone-boundary point k = (0, 0.5, 1)"}, "structure": {"cell": {"a": 4.479, "c": 11.233}, "sites": [["Ce", "3a", 0, 0, 0], ["Co", "3b", 0, 0, 0.5], ["H", "18h", 0.1697, 0.8303, 0.2402]], "relaxed_in": "r²SCAN", "starting_structure": "a calculated one from the Alexandria database"}, "ground_state": {"method": "r²SCAN", "program": "dft", "energy_above_hull_meV_per_atom": 0, "band_gap_eV": 0.48, "magnetic_order": "ferromagnetic", "kind_of_order_is_decided_in_this_method": false}, "notes_on_the_results": {"notes": ["Both edges belong to the majority spin.", "The remaining notes are on the crystal's structure and ground state.", "The magnetic order is undecided, since the lowest states are too close to rank with confidence.", "The gap depends on the order: in r²SCAN and on the same k-points, another state, with opposed spins and no net moment, has a gap that is 0.07 eV wider."]}, "run_times": {"this_property": ["HSE06 single point with band energies (8 atoms, 5×5×5 k-mesh, bands at 3 k-points, spin-polarised): 45 s on 16 vCPUs (Intel Xeon)."]}}